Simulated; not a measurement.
{"formula": "Ca2Pt7InP3", "space_group": "I-4m2", "property": "optical response and colour of a metal", "method": {"name": "r²SCAN", "program": "dft", "known_error": "In our tests on 21 metals, its reflectance near 633 nm missed the measured one by 4 percentage points in the median, but by 19 to 28 in copper, TiN and AuAl₂, and in an earlier test by 38 in VN."}, "notes": ["The spectrum is that of independent particles, without local fields or spin–orbit coupling. The free electrons' damping isn't calculated, but taken as 0.1 eV. The transitions between bands are smeared by 0.1 eV, and their lifetimes, which would smooth peaks and dips, are left out.", "A reflectance is a flat surface's at normal incidence, and the colour is that of its mirror reflection in daylight. They and ε are means over polarisations. The film is free-standing and has that mean ε, and the sunlight is AM1.5G. The sphere is far smaller than the wavelength, and a value for a range is a mean over photon energy.", "The lowest plasmon is taken as the first energy at which ε₁ rises through zero with an ε₂ under 2, or under 5 if that zero is sharp. The strongest peak of energy loss can lie far higher. Over 8 eV ε₁ often grazes zero, so the plasmon can be many eV wide, and another zero could have counted. Its energy hasn't been tested against measurement."], "values": {"unscreened_plasma_energy_of_free_electrons_eV": 2.53, "least_unscreened_plasma_energy_over_polarisations_eV": 1.13, "polarisation_of_plasmon_and_onset": "across c", "lowest_plasmon_eV": 14.34, "interband_onset_eV": null, "reflectance_percent": {"450 nm": 48, "550 nm": 52, "633 nm": 57, "650 nm": 57}, "permittivity_at_633_nm": {"ε1": -1.8, "ε2": 21}, "interband_ε2": {"0.5 eV": 36, "0.75 eV": 31, "1 eV": 34, "1.25 eV": 36, "1.5 eV": 35, "2 eV": 21, "3 eV": 10, "5 eV": 7.4}, "plasmonic_quality_−ε1/ε2_at_633_nm": 0.08, "colour_CIELAB": {"L*": 78, "a*": 1, "b*": 4, "C*": 5}, "sunlight_absorbed_by_an_opaque_piece_percent": 44, "daylight_through_a_10_nm_film_percent": 26, "width_of_hyperbolic_range_eV": 0.0, "absorption_of_a_small_sphere_in_water_um2_per_um3": {"400 to 700 nm": 18, "700 to 1350 nm": 3.9}, "mean_interband_ε2_from_800_to_2500_nm": 34}, "structure": {"cell": {"a": 4.045, "c": 27.257}, "sites": [["Ca", "4e", 0, 0, 0.3322], ["Pt", "2a", 0, 0, 0], ["Pt", "4e", 0, 0, 0.2077], ["Pt", "4f", 0, 0.5, 0.0757], ["Pt", "4f", 0, 0.5, 0.5774], ["In", "2b", 0, 0, 0.5], ["P", "2c", 0, 0.5, 0.25], ["P", "4e", 0, 0, 0.1241]], "relaxed_in": "r²SCAN", "starting_structure": "a calculated one, made by putting other elements into a structure from the Materials Project or the Crystallography Open Database and relaxing it with the learned potential PET-OMat"}, "ground_state": {"method": "r²SCAN", "program": "dft", "energy_above_hull_meV_per_atom": 0, "magnetic_order": "none"}, "notes_on_the_results": {"notes": ["The free electrons' plasma energy is 2.53 eV (3.0 across c and 1.1 along c). The plasmon is given for light polarised across c, where the crystal conducts best. That polarisation's ε₁ first rises through zero at 0.50 eV, but with an ε₂ of 46 that is too damped to count as a plasmon. The lowest zero that is sharp, or has little loss, is the plasmon at 14.34 eV.", "Up to 8 eV, the mean ε₂ of the transitions between bands has a local peak of 36 at 1.2 eV. For light polarised across c, the ε₂ of the transitions between bands is already over 1 at 0.3 eV, the lowest energy that is looked at, so no onset is given. A clear window, in which it stays under 1 just above the plasmon, is looked for only where the plasmon lies under 5 eV.", "At 633 nm, by axis, ε is −4.1 + 19i across c and 2.8 + 26i along c.", "The absorption of a small sphere of it in water has no strong, clear peak between 0.5 and 5 eV, but rises to 53 μm² per μm³ by 5 eV. The sphere's plasmon needs ε₁ near −3.5 and a small ε₂.", "From 2.89 eV to 3.70 eV, ε₁ is negative for one polarisation and positive for another, and that is the widest of several such stretches. But to count as hyperbolic it has to be larger in size than ε₂ in both, and no such range is 0.05 eV wide. Within that stretch it comes nearest at 3.43 eV, where ε is 1.6 + 7.5i across c and −1.7 + 8.1i along c."]}, "run_times": {"this_property": ["r²SCAN single point with independent-particle optics (13 atoms, 256 k-points, 128-point k-mesh for the optics, 202 bands, k·p interpolation between the k-points): 1.9 min on 4 vCPUs (AMD EPYC)."]}}